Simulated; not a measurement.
{"formula": "Sr2Pd3InSn4", "space_group": "P-4m2", "property": "orbital make-up of the electronic states", "method": {"name": "r²SCAN, with Löwdin's projections of the states", "program": "our DFT code", "known_error": "In our tests on 61 crystals, our DFT code and VASP agreed within 0.05 eV on a centre and 1 point on a share nine times in ten, but another choice of orbitals often changes a share by 10 to 60% of itself, and typically moves a centre by 0.1 eV, or by 0.3 for an early metal's d and 0.7 for a metal's p."}, "notes": ["Our DFT code projects the states on free atoms' orbitals, made orthogonal by Löwdin's method, and our own script averages over energy, so counts and shares are approximate.", "A shell's centre is the mean energy of the middle 80% of its filled states, over all its element's atoms, and its marks are the means around their 10% and 90% points. Its count includes its share of the bonds, so a formally empty shell has one too.", "Energies are from the Fermi level, and states are counted down to −12 eV, or −17 for In 5s, In 5p, Sn 5s and Sn 5p. A shell may have gaps between its marks, so its centre is a mean and needn't be a level. Weight in a distant band can pull a mark far out, and the centre too.", "Densities of states are of both spins, and are converged to about 5%, except beside narrow peaks and in dips. Those at the Fermi level are averaged over about 0.1 eV, so beside a steep edge they take in its tail.", "The rest of the states lies in shells that aren't named, such as most elements' outer s, or in no orbital, as between the atoms. Most metals' empty p shells aren't projected on, so their neighbours' counts and shares take in part of that weight.", "The empty d shell of Sr is projected on for the shares, and not for the counts.", "The d shell of Sr is wide enough to take in part of the neighbours' states, so its weight at the Fermi level can be too high.", "These states are calculated without spin–orbit coupling, which would split In 5p and Sn 5p."], "values": {"filled_shells": {"Pd 4d": {"electrons_per_atom": 9.4, "centre_eV": -3.15, "lower_mark_eV": -4.4, "upper_mark_eV": -1.7}, "In 5s": {"electrons_per_atom": 1.1, "centre_eV": -6.25, "lower_mark_eV": -9.3, "upper_mark_eV": -1.9}, "In 5p": {"electrons_per_atom": 2.2, "centre_eV": -3.59, "lower_mark_eV": -8.1, "upper_mark_eV": -0.8}, "Sn 5s": {"electrons_per_atom": 1.5, "centre_eV": -7.49, "lower_mark_eV": -9.5, "upper_mark_eV": -2.3}, "Sn 5p": {"electrons_per_atom": 3.0, "centre_eV": -2.74, "lower_mark_eV": -5.9, "upper_mark_eV": -0.5}}, "states_at_the_fermi_level_per_eV_per_atom": 0.41, "mean_states_per_eV_per_atom_in_ranges_from_the_fermi_level": {"−1.5 to 0 eV": 0.51, "−0.3 to 0 eV": 0.42, "0 to 0.3 eV": 0.39, "0 to 1.5 eV": 0.33}, "shares_at_the_fermi_level_percent": {"Sn 5p": 46, "Pd 4d": 18, "Sr 4d": 17, "Sn 5s": 6, "In 5p": 5, "In 5s": 1, "the rest": 7}, "states_at_the_fermi_level_per_eV_per_atom_of_its_element": {"Sr 4d": 0.35, "Pd 4d": 0.25, "In 5s": 0.028, "In 5p": 0.18, "Sn 5s": 0.06, "Sn 5p": 0.47}}, "structure": {"cell": {"a": 4.581, "c": 11.554}, "sites": [["Sr", "2g", 0, 0.5, 0.2557], ["Pd", "1a", 0, 0, 0], ["Pd", "2g", 0, 0.5, 0.625], ["In", "1b", 0.5, 0.5, 0], ["Sn", "1c", 0.5, 0.5, 0.5], ["Sn", "1d", 0, 0, 0.5], ["Sn", "2g", 0, 0.5, 0.854]], "relaxed_in": "r²SCAN", "starting_structure": "a calculated one from the Alexandria database"}, "ground_state": {"method": "r²SCAN", "program": "our DFT code", "energy_above_hull_meV_per_atom": 26, "magnetic_order": "none"}, "notes_on_the_results": {"notes": ["Within 1.5 eV of the Fermi level the density of states, per eV and atom and averaged over about 0.1 eV, is highest (0.59) at −0.80 eV. Within 1.5 eV of the Fermi level it is lowest (0.17) at the upper end of that range."]}, "run_times": {"this_property": ["Our DFT code, r²SCAN single point with density of states, 2 runs (10 atoms, 192 k-points, 1,176-point k-mesh for the density of states): 38 to 41 s each on 16 vCPUs (AMD EPYC).", "Of these, the runs added for the analysis of the shells (methods run: r²SCAN) used 11 vCPU-minutes.", "Of these, the runs added for the analysis of the Fermi level (methods run: r²SCAN) used 10 vCPU-minutes.", "A calculation may also rest on runs that weren't added for it."]}}